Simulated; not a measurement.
{"formula": "CsLiRe2O8", "space_group": "P-3m1", "property": "band gap", "method": {"name": "HSE06, without phonons or spin–orbit coupling, but for the values that name the coupling", "program": "dft"}, "notes": ["The change that spin–orbit coupling makes to the gap is from HSE06 made self-consistent with it."], "structure": {"cell": {"a": 5.807, "c": 7.869}, "sites": [["Cs", "1a", 0, 0, 0], ["Li", "1b", 0, 0, 0.5], ["Re", "2d", "1/3", "2/3", 0.2734], ["O", "2d", "1/3", "2/3", 0.0534], ["O", "6i", 0.1704, 0.8296, 0.3425]], "relaxed_in": "r²SCAN", "starting_structure": "a calculated one from the Alexandria database"}, "values": {"band_gap_eV": 5.82, "gap_type": "direct", "valence_top_at": "Γ", "conduction_bottom_at": "Γ", "least_direct_gap_eV": 5.82, "band_gap_with_spin_orbit_eV": 5.79, "least_direct_gap_with_spin_orbit_eV": 5.79}, "ground_state": {"method": "r²SCAN", "program": "dft", "energy_above_hull_meV_per_atom": 12, "band_gap_eV": 4.73, "band_gap_with_spin_orbit_eV": 4.69, "magnetic_order": "none"}, "notes_on_the_results": {"on_the_method": {"known_error": "In our tests on 35 oxides of early transition metals to which it gave over 4 eV, HSE06's gap was always wider than the measured one, mostly an edge of absorption, by 1.0 eV on average."}}, "run_times": {"this_property": ["HSE06 single point with band energies (12 atoms, 36 k-points, bands at 4 k-points): 20 s on 16 vCPUs (Intel Xeon).", "HSE06 single point (12 atoms, 18 k-points): 6 s on 16 vCPUs (Intel Xeon).", "HSE06+SOC single point (12 atoms, 18 k-points): 41 s on 16 vCPUs (Intel Xeon).", "Together these used 18 vCPU-minutes."]}}